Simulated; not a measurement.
{"formula": "Tb4GaSbS9", "space_group": "Aea2", "property": "relaxed structure and ground state", "method": {"name": "rVV10", "program": "VASP 6.6.1", "in_general": "The crystal is relaxed with density functional theory in VASP, a plane-wave PAW code, using rVV10, a nonlocal van der Waals functional, with spin. DFT starts from a learned potential's guess (PET-MAD or PET-OMat) where that lies near the starting structure, and from the starting structure too where the guess goes far. A few collinear magnetic orders are tried wherever a moment survives, and the relaxation keeps the starting symmetry unless such an order lowers it. All this is at 0 K, for perfectly ordered crystals, without zero-point energy, spin–orbit coupling or a Hubbard U. VASP gives the energies, forces and stresses, and our own optimiser moves the atoms and the cell, with the stress corrected for the finite cutoff.", "caveats": ["Holding 4f in the core can leave false steps in formation energy against La and Lu, which keep it in the valence. We haven't measured them in rVV10. A frozen 4f shell overstates the lanthanides' contraction. In our r²SCAN tests against measured cells, insulators' volumes were typically 2% too large with Pr or Nd and 1 to 2% too small with Dy to Tm, against 0.5% too large with Y, La or Lu.", "Our PAW files hold the 4f electrons of Tb in the core, as those of a trivalent ion, so its 4f moments and levels are left out unless a method treats that shell by name."]}, "notes": ["Tb is calculated as trivalent, with its 4f electrons held in the core, so their moment and levels are left out.", "Holding 4f in the core can leave false steps in formation energy against La and Lu, which keep it in the valence. We haven't measured them in rVV10. A frozen 4f shell overstates the lanthanides' contraction. In our r²SCAN tests against measured cells, insulators' volumes were typically 2% too large with Pr or Nd and 1 to 2% too small with Dy to Tm, against 0.5% too large with Y, La or Lu."], "values": {"volume_Å3_per_atom": 22.65, "density_g_per_cm3": 5.45, "formation_energy_eV_per_atom": -1.636, "band_gap_eV": 2.13, "least_direct_gap_eV": 2.19, "magnetic_order_without_4f_moments": "none"}, "structure": {"cell": {"a": 13.666, "b": 14.002, "c": 14.204}, "sites": [["Tb", "8b", 0.0999, 0.1715, 0], ["Tb", "8b", 0.1029, 0.1095, 0.4515], ["Tb", "8b", 0.1861, 0.1654, 0.7183], ["Tb", "8b", 0.1874, 0.3905, 0.4905], ["Ga", "8b", 0.0899, 0.3947, 0.2262], ["Sb", "8b", 0.1141, 0.4199, 0.7593], ["S", "4a", 0, 0, 0.0069], ["S", "4a", 0, 0, 0.631], ["S", "8b", 0.0133, 0.1947, 0.8195], ["S", "8b", 0.0688, 0.2541, 0.5752], ["S", "8b", 0.082, 0.0957, 0.2532], ["S", "8b", 0.1001, 0.4091, 0.9349], ["S", "8b", 0.1898, 0.3008, 0.1312], ["S", "8b", 0.1958, 0.4878, 0.3155], ["S", "8b", 0.2438, 0.2324, 0.386], ["S", "8b", 0.247, 0.0572, 0.0704]], "relaxed_in": "rVV10", "starting_structure": "a measured one from the Crystallography Open Database", "before_relaxation": {"space_group": "Aea2", "cell": {"a": 13.53, "b": 13.85, "c": 14.05}, "sites": [["Tb", "8b", 0.1008, 0.1716, 0], ["Tb", "8b", 0.1036, 0.1113, 0.4472], ["Tb", "8b", 0.1824, 0.1658, 0.7167], ["Tb", "8b", 0.1864, 0.3908, 0.4897], ["Ga", "8b", 0.0919, 0.3949, 0.2266], ["Sb", "8b", 0.1129, 0.4203, 0.7594], ["S", "4a", 0, 0, 0.0079], ["S", "4a", 0, 0, 0.6345], ["S", "8b", 0.0088, 0.1957, 0.8211], ["S", "8b", 0.0681, 0.2531, 0.5738], ["S", "8b", 0.0814, 0.0941, 0.2491], ["S", "8b", 0.0994, 0.4105, 0.9327], ["S", "8b", 0.1901, 0.3014, 0.1312], ["S", "8b", 0.1971, 0.4887, 0.3149], ["S", "8b", 0.2458, 0.2342, 0.3837], ["S", "8b", 0.2489, 0.0573, 0.0688]]}}, "measured": ["Measured at an unlisted temperature: a = 13.530 Å, b = 13.850 Å and c = 14.050 Å (Chen et al., Journal of the American Chemical Society, 2011; COD 4105842). The relaxed volume is 3.2% larger. In the measured cell, the relaxed fractional coordinates put every atom within 0.08 Å of its measured place."], "notes_on_the_results": {"notes": ["Relaxed Tb₄GaSbS₉: space group Aea2, 60 atoms in the primitive cell, 22.65 Å³ per atom, 5.45 g/cm³", "Neighbours: Tb1 has 7 S (6 at 2.75 to 2.87 and 1 at 3.45 Å) [1 more S at 3.76 Å]. Tb2 has 7 S (6 at 2.72 to 2.84 and 1 at 3.29 Å) [2 more S at 3.68 to 3.77 Å]. Tb3 has 8 S (6 at 2.73 to 2.87 and 2 at 3.35 to 3.66 Å). Tb4 has 7 S at 2.72 to 3.02 Å [1 more S at 3.85 Å]. Ga has 4 S at 2.30 to 2.35 Å [GaS₄ tetrahedron, angles 106 to 113°]. Sb has 4 S at 2.50 to 2.88 Å [SbS₄, all to one side, with angles of 79 to 159°]. S1 has 4 Tb (2 at 2.76 and 2 at 2.99 Å). S2 has 2 Ga at 2.35 Å (110° apart) and 4 Tb (2 at 3.29 and 2 at 3.66 Å). S3 has 1 Ga at 2.30 Å and 2 Tb at 2.79 and 2.84 Å. S4 and S9 have 4 Tb at 2.72 to 2.87 Å. S5 has 2 Sb at 2.50 and 2.69 Å and 2 Tb at 2.84 and 3.35 Å. S6 has 1 Sb at 2.51 Å and 4 Tb (3 at 2.80 to 3.02 and 1 at 3.45 Å). S7 has 1 Ga at 2.33 Å and 3 Tb (1 at 2.83, 1 at 2.87 and 1 at 2.90 Å). S8 has 1 Ga at 2.32 Å, 2 Tb at 2.84 and 2.85 Å and 1 Sb at 2.88 Å. S10 has 4 Tb (1 at 2.72, 1 at 2.75 and 2 at 2.76 Å). The shortest Tb–Sb distance is 3.74 Å, Ga–Ga 3.84 Å, Sb–Sb 3.84 Å and Tb–Ga 3.87 Å.", "Formation energy: −1.636 eV per atom, from hcp Tb (space group P6_3/mmc), α-Ga (space group Cmce), rhombohedral Sb (space group R-3m) and orthorhombic S₈ (space group Fddd).", "Magnetism: no moments survive from a start with parallel spins. Tb's 4f moment is left out, since its 4f electrons are held in the core.", "Band gap (rVV10): 2.13 eV, indirect, from a point near k = (0.33, 0, 0) to the zone-boundary point k = (0, 0, 1). The least direct gap is 2.19 eV, at the zone-boundary point k = (0, 0, 1). Here k is in the reciprocal axes of the conventional cell."]}, "run_times": {"this_calculation": ["The learned potential PET-OMat, first guess at the structure, which DFT may not use (60 atoms): 9 s on 4 vCPUs (AMD EPYC).", "VASP, rVV10 single point, 2 runs (60 atoms): 8.5 min (4 k-points, spin-polarised, light settings) and 17 min (3×3×3 k-mesh) on 32 vCPUs (Intel Xeon).", "The learned potential PET-OMat, finite-difference Hessian to precondition DFT's relaxation (60 atoms): 17 s on 4 vCPUs (Intel Xeon).", "VASP, rVV10 relaxation (60 atoms, 4 k-points, 4 steps): 16 min on 32 vCPUs (Intel Xeon).", "VASP, rVV10 single point with band energies (60 atoms, 8 k-points, bands at 99 k-points): 1.7 h on 32 vCPUs (AMD EPYC).", "Together these used 77 vCPU-hours."]}}